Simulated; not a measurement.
{"formula": "Ba3PuTi2O9", "space_group": "P-3m1", "property": "refractive index and optical absorption", "method": {"name": "r²SCAN by independent particles, moved to HSE06's gap, without excitons, local fields, phonons or spin–orbit coupling", "program": "dft", "known_error": "We have no test on magnets, and in our tests on 54 other crystals with direct gaps over 1.2 eV, it missed the refractive index measured below the gap by 3% on average."}, "notes": ["Spin–orbit coupling, which is left out, splits a partly filled f shell, and may change the gap and this spectrum markedly.", "The onsets share the error of HSE06's gap. We have no test on such magnets, and in our tests on four magnetic dioxides of actinides HSE06 missed the measured gap by 0.3 eV on average.", "The remaining notes are on the crystal's structure and ground state.", "A partly filled 5f shell has several states in r²SCAN, and a calculation can end in one that is up to 0.1 eV per atom above the lowest, with another gap and another ranking of the magnetic orders.", "r²SCAN puts the filled 5f levels of plutonium too high and the empty ones too low, so the real gap may be much wider than r²SCAN's, as it was by 1.5 to 2 eV in our tests of three dioxides.", "r²SCAN can choose the wrong magnetic order, or give one to a crystal that really has none."], "caution": "Some of these results are doubtful; see the notes after them.", "structure": {"cell": {"a": 5.812, "c": 7.206}, "sites": [["Ba", "1a", 0, 0, 0], ["Ba", "2d", "1/3", "2/3", 0.3178], ["Pu", "1b", 0, 0, 0.5], ["Ti", "2d", "1/3", "2/3", 0.8414], ["O", "3e", 0.5, 0, 0], ["O", "6i", 0.1755, 0.8245, 0.683]], "relaxed_in": "r²SCAN", "starting_structure": "a calculated one from the Alexandria database"}, "values": {"refractive_index_at_long_wavelengths": 2.17, "electronic_permittivity": 4.71, "refractive_index_at_589_nm": 2.24, "refractive_index_at_589_nm_by_polarisation": {"across c": 2.22, "along c": 2.28}, "birefringence_at_long_wavelengths": 0.04, "birefringence_at_589_nm": 0.057, "abbe_number": 21, "onset_of_direct_absorption_at_1_per_μm_eV": 3.21, "onset_above_band_gap_eV": 0.0, "onset_of_direct_absorption_at_10_per_μm_eV": 3.62, "direct_absorption_at_589_nm_per_μm": 0, "efficiency_of_an_ideal_solar_cell_0.5_μm_thick_by_direct_absorption_percent": 2.5}, "ground_state": {"method": "r²SCAN", "program": "dft", "energy_above_hull_meV_per_atom": 19, "magnetic_order": "antiferromagnetic"}, "notes_on_the_results": {"notes": ["Every transition is moved up by 1.89 eV, which makes the least direct gap 3.21 eV, as in HSE06. That is also its band gap.", "The transition across r²SCAN's least direct gap is weak: its Kane energy 2|p|²/m is 0.02 eV, as a mean over polarisations (0.00 across c and 0.05 along c). The first transition at that point whose mean Kane energy is 1 eV or more lies 2.52 eV higher.", "Up to 10 eV, the mean ε₂, smoothed by 0.1 eV, has peaks of 1.4 at 3.7 eV, 6.7 at 6.4 eV and 4.0 at 8.1 eV.", "The shift exceeds the gap that it corrects, so the strength of the absorption near the edge is uncertain. Where that absorption is strong, the index is uncertain too, even at long wavelengths. In a magnet one shift for all transitions is crude, and those within an ion's own shell, which colour many such crystals, are missing. With Pu, spin–orbit coupling could lower the edge by anything from almost nothing to about 1.2 eV, and no value from this spectrum is corrected for that. If p, d or f levels of Pu form a band edge, spin–orbit coupling mixes them, which can brighten a weak or forbidden transition, though not one that parity forbids. r²SCAN misplaces the f levels of Pu, so the transitions from or to them are unreliable.", "The order of its spins splits polarisations that the given structure makes alike, so the spread of the onsets is unsure, and the birefringence may owe something to that order.", "The remaining notes are on the crystal's structure and ground state.", "The ground state's moments on plutonium are the spins alone, without the orbital moments that spin–orbit coupling brings. The real moments on plutonium, and their order, may be quite different, or they may vanish."]}, "run_times": {"this_property": ["HSE06 single point with band energies, 2 runs (30 atoms, 24 k-points, bands at 6 k-points, spin-polarised): 15 to 38 min each on 16 vCPUs (Intel Xeon).", "PBEsol+U single point, 2 runs (30 atoms, 9 k-points, spin-polarised): 23 to 37 s each on 4 vCPUs (Intel Xeon).", "PBEsol+U search for the lowest filling of the orbitals (30 atoms, 9 k-points, spin-polarised, light settings): 2.8 min on 4 vCPUs (Intel Xeon).", "r²SCAN single point with independent-particle optics, 2 runs (30 atoms, 144 k-points, spin-polarised): 4.0 min (1 k-point for the optics, 113 empty bands) and 62 min (164 empty bands, k·p interpolation between the k-points) on 16 vCPUs (Intel Xeon).", "Together these used 32 vCPU-hours."]}}